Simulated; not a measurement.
{"formula": "SrCaAg", "space_group": "C2/m", "property": "electric field gradients and quadrupole couplings", "method": {"name": "r²SCAN", "program": "dft", "known_error": "In our tests on 74 crystals, 83 quadrupole couplings of various elements lay typically 10% from the measured ones, and within 25% four times in five, though small ones can be far off."}, "notes": ["The gradients are for atoms at rest. Vzz is the tensor's principal value of largest size. A coupling is the size of eQVzz/h, for the isotope's tabulated quadrupole moment Q (Stone, IAEA, INDC(NDS)-0833, 2021)."], "caution": "Some of these results are doubtful; see the notes after them.", "values": {"sites": {"Sr": {"Vzz_1e21_V_per_m2": -1.37, "asymmetry": 0.96, "isotope": "87Sr", "quadrupole_coupling_size_MHz": 10.1, "highest_NQR_line_MHz": 1.55}, "Ca": {"Vzz_1e21_V_per_m2": 0.84, "asymmetry": 0.27, "Vzz_axis": "along c", "isotope": "43Ca", "quadrupole_coupling_size_MHz": 0.827, "highest_NQR_line_MHz": 0.176}, "Ag": {"Vzz_1e21_V_per_m2": -0.58, "asymmetry": 0.52}}}, "structure": {"cell": {"a": 14.475, "b": 3.84, "c": 7.65, "beta": 105.6}, "sites": [["Sr", "4i", 0.1329, 0, 0.0695], ["Ca", "4i", 0.1343, 0, 0.5654], ["Ag", "4i", 0.4982, 0, 0.2765]], "relaxed_in": "r²SCAN", "starting_structure": "a calculated one from the Alexandria database"}, "ground_state": {"method": "r²SCAN", "program": "dft", "energy_above_hull_meV_per_atom": 49, "magnetic_order": "none"}, "notes_on_the_results": {"notes": ["At Sr and Ag, a coarser mesh of k-points may change the gradient by up to a quarter, or by 0.04 × 10²¹ V/m² where it is small.", "Where the asymmetry is near 1, Vzz's sign and axis say little.", "The remaining notes are on the crystal's structure and ground state.", "Another structure of this formula, one built by analogy with a form of SrAgHg, in space group Pnma, lies 39 meV per atom below the crystal."]}, "run_times": {"this_property": ["r²SCAN single point with electric field gradients, 2 runs (6 atoms): 9 s (972 k-points) and 36 s (2,112 k-points) on 16 vCPUs (Intel Xeon)."]}}